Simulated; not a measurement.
{"formula": "Tl5AcS4", "space_group": "C2/m", "property": "electric field gradients and quadrupole couplings", "method": {"name": "r²SCAN+rVV10", "program": "dft", "known_error": "In our tests on 74 crystals, 83 quadrupole couplings of various elements lay typically 10% from the measured ones, and within 25% four times in five, though small ones can be far off."}, "notes": ["The gradients are for atoms at rest. Vzz is the tensor's principal value of largest size. A coupling is the size of eQVzz/h, for the isotope's tabulated quadrupole moment Q (Stone, IAEA, INDC(NDS)-0833, 2021). A site's number counts its element's sites in the structure's order.", "Spin–orbit coupling is left out, which can move the gradients at and beside Tl. In our tests it moved some heavy elements' by next to nothing, and Bi's in Bi₂Se₃ by over half.", "The remaining notes are on the crystal's structure and ground state.", "Without spin–orbit coupling, a narrow gap in r²SCAN+rVV10 of a compound of Sb, Te, Hg or Tl can be too wide as well as too narrow.", "With spin–orbit coupling a gap in r²SCAN+rVV10 is usually too narrow, so it needn't be nearer the real one than the gap without."], "caution": "Some of these results are doubtful; see the notes after them.", "structure": {"cell": {"a": 18.446, "b": 4.327, "c": 8.291, "beta": 114.91}, "sites": [["Tl", "2a", 0, 0, 0], ["Tl", "4i", 0.2942, 0, 0.1878], ["Tl", "4i", 0.3467, 0, 0.7103], ["Ac", "2c", 0, 0, 0.5], ["S", "4i", 0.1669, 0, 0.5399], ["S", "4i", 0.4537, 0, 0.2282]], "relaxed_in": "r²SCAN+rVV10", "starting_structure": "a calculated one from the Alexandria database"}, "values": {"sites": {"Tl1": {"Vzz_1e21_V_per_m2": 18.9, "asymmetry": 0.22}, "Tl2": {"Vzz_1e21_V_per_m2": -17.0, "asymmetry": 0.1}, "Tl3": {"Vzz_1e21_V_per_m2": -6.89, "asymmetry": 0.93}, "Ac": {"Vzz_1e21_V_per_m2": 9.22, "asymmetry": 0.38}, "S1": {"Vzz_1e21_V_per_m2": -5.38, "asymmetry": 0.48, "Vzz_axis": "towards a neighbouring Ac", "isotope": "33S", "quadrupole_coupling_size_MHz": 9.02, "highest_NQR_line_MHz": 4.68}, "S2": {"Vzz_1e21_V_per_m2": 5.86, "asymmetry": 0.0, "Vzz_axis": "along a (towards a neighbouring Tl)", "isotope": "33S", "quadrupole_coupling_size_MHz": 9.83, "highest_NQR_line_MHz": 4.91}}}, "ground_state": {"method": "r²SCAN+rVV10", "program": "dft", "energy_above_hull_meV_per_atom": 35, "magnetic_order": "none"}, "notes_on_the_results": {"notes": ["By Löwdin's projections, S1's p orbital along the axis of Vzz holds 1.61 electrons, and the two across it 1.50 each on average; S2's p orbital along the axis of Vzz holds 1.46 electrons, and the two across it 1.59 each on average. These counts move charge from anions to cations, so they compare only between sites with like neighbours, and to about 0.03 electron. In our tests an imbalance of under 0.2 electron followed the gradient poorly.", "We haven't compared a gradient at Tl1, Tl2, Tl3 and Ac with measurement, so the known error doesn't cover it.", "Where the asymmetry is near 1, Vzz's sign and axis say little."]}, "run_times": {"this_property": ["r²SCAN+rVV10 single point with electric field gradients (10 atoms, 135 k-points): 14 s on 16 vCPUs (Intel Xeon).", "r²SCAN+rVV10 single point (10 atoms, 135 k-points): 22 s on 16 vCPUs (Intel Xeon).", "Together these used 9.6 vCPU-minutes."]}}